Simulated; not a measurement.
{"formula": "Tl3BiNp2S6", "space_group": "C2/m", "property": "Mössbauer parameters", "of": {"nucleus": "237Np"}, "method": {"name": "r²SCAN+rVV10", "program": "dft", "known_error": "In our tests its isomer shifts missed 6 measured ones by 6 mm/s on average, of a range of 92."}, "notes": ["The parameters are for atoms at rest. They are calculated with harder PAW data than usual. Velocities are for the γ ray of 59.54 keV. The coupling is eQVzz, for the ground level's tabulated quadrupole moment Q of +3886 mb (Stone, IAEA, INDC(NDS)-0833, 2021).", "The isomer shift is against NpAl₂, from the density at the nucleus by a straight line that is fitted to the measured shifts of 6 sites. So few sites, of which only one is in a metal, make the known error itself unsure. The one of Np(VI) was missed by 16 mm/s when it was left out of the fit. We haven't compared this nucleus's calculated couplings with measured ones.", "Spin–orbit coupling is left out, which can move the gradients at and beside Tl, Bi and Np. In our tests it moved some heavy elements' by next to nothing, and Bi's in Bi₂Se₃ by over half.", "The gradients are those of the magnetic state, whose order, uneven filling of the orbitals or slight distortion can give a site a gradient or an asymmetry that the structure's symmetry forbids.", "The remaining notes are on the crystal's structure and ground state.", "A partly filled 5f shell has several states in r²SCAN, and a calculation can end in one that is up to 0.1 eV per atom above the lowest, with another gap and another ranking of the magnetic orders.", "The ground state's moments on neptunium are the spins alone, without the orbital moments that spin–orbit coupling brings. The real moments on neptunium, and their order, may be quite different, or they may vanish.", "r²SCAN puts the filled 5f levels of neptunium too high and the empty ones too low, so the real gap may be much wider than r²SCAN's.", "With spin–orbit coupling a gap in r²SCAN+rVV10 is usually too narrow, so it needn't be nearer the real one than the gap without.", "r²SCAN+rVV10 can choose the wrong magnetic order, or give one to a crystal that really has none."], "structure": {"cell": {"a": 7.108, "b": 12.367, "c": 7.778, "beta": 107.93}, "sites": [["Tl", "2a", 0, 0, 0], ["Tl", "4g", 0, 0.3329, 0], ["Bi", "2d", 0, 0.5, 0.5], ["Np", "4h", 0, 0.1658, 0.5], ["S", "4i", 0.2333, 0, 0.7066], ["S", "8j", 0.2363, 0.332, 0.7065]], "relaxed_in": "r²SCAN+rVV10", "starting_structure": "a calculated one from the Alexandria database"}, "values": {"sites": {"Np": {"isomer_shift_mm_per_s": 21, "quadrupole_coupling_mm_per_s": null}}}, "ground_state": {"method": "r²SCAN+rVV10", "program": "dft", "energy_above_hull_meV_per_atom": 24, "magnetic_order": "antiferromagnetic"}, "notes_on_the_results": {"notes": ["At Np the calculation gives a quadrupole coupling eQVzz of +16.99 mm/s, from Vzz = +8.68 at 60° to its shortest bond (to S) and η = 0.46, with Vzz in 10²¹ V/m².", "No quadrupole coupling is given as a value, since the f shell may be partly filled, and this calculation can't be relied on for which of its orbitals are filled.", "No hyperfine field is given, since at Np it usually comes mostly from the 5f electrons' orbital moment, which needs spin–orbit coupling."]}, "run_times": {"this_property": ["r²SCAN+rVV10 single point with electric field gradients (24 atoms, 80 k-points, spin-polarised, 800 eV cutoff): 12 min on 16 vCPUs (Intel Xeon)."]}}